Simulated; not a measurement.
{"formula": "Rh5Ga3", "space_group": "Cmmm", "property": "orbital make-up of the electronic states", "method": {"name": "r²SCAN, with Löwdin's projections of the states", "program": "our DFT code", "known_error": "In our tests on 61 crystals, our DFT code and VASP agreed within 0.05 eV on a centre and 1 point on a share nine times in ten, but another choice of orbitals often changes a share by 10 to 60% of itself, and typically moves a centre by 0.1 eV, or by 0.3 for an early metal's d and 0.7 for a metal's p."}, "notes": ["Our DFT code projects the states on free atoms' orbitals, made orthogonal by Löwdin's method, and our own script averages over energy, so counts and shares are approximate.", "A shell's centre is the mean energy of the middle 80% of its filled states, over all its element's atoms, and its marks are the means around their 10% and 90% points. Its count includes its share of the bonds, so a formally empty shell has one too.", "Energies are from the Fermi level, and states are counted down to −12 eV, or −17 for Ga 4s and Ga 4p. A shell may have gaps between its marks, so its centre is a mean and needn't be a level. Weight in a distant band can pull a mark far out, and the centre too.", "Densities of states are of both spins, and are converged to about 5%, except beside narrow peaks and in dips. Those at the Fermi level are averaged over about 0.1 eV, so beside a steep edge they take in its tail.", "The rest of the states lies in shells that aren't named, such as most elements' outer s, or in no orbital, as between the atoms. Most metals' empty p shells aren't projected on, so their neighbours' counts and shares take in part of that weight."], "values": {"filled_shells": {"Rh 4d": {"electrons_per_atom": 8.3, "centre_eV": -2.61, "lower_mark_eV": -5.0, "upper_mark_eV": -0.6}, "Ga 4s": {"electrons_per_atom": 1.1, "centre_eV": -7.43, "lower_mark_eV": -9.3, "upper_mark_eV": -2.8}, "Ga 4p": {"electrons_per_atom": 2.0, "centre_eV": -4.09, "lower_mark_eV": -7.4, "upper_mark_eV": -1.4}}, "states_at_the_fermi_level_per_eV_per_atom": 0.55, "mean_states_per_eV_per_atom_in_ranges_from_the_fermi_level": {"−1.5 to 0 eV": 1.1, "−0.3 to 0 eV": 0.61, "0 to 0.3 eV": 0.49, "0 to 1.5 eV": 0.42}, "shares_at_the_fermi_level_percent": {"Rh 4d": 84, "Ga 4p": 9, "Ga 4s": 3, "the rest": 5}, "states_at_the_fermi_level_per_eV_per_atom_of_its_element": {"Rh 4d": 0.74, "Ga 4s": 0.047, "Ga 4p": 0.13}}, "structure": {"cell": {"a": 6.557, "b": 8.267, "c": 4.052}, "sites": [["Rh", "2a", 0, 0, 0], ["Rh", "4e", 0.25, 0.25, 0], ["Rh", "4h", 0.2786, 0, 0.5], ["Ga", "2b", 0.5, 0, 0], ["Ga", "4j", 0, 0.2237, 0.5]], "relaxed_in": "r²SCAN", "starting_structure": "a calculated one from the Alexandria database"}, "ground_state": {"method": "r²SCAN", "program": "our DFT code", "energy_above_hull_meV_per_atom": 29, "magnetic_order": "none"}, "notes_on_the_results": {"notes": ["Within 1.5 eV of the Fermi level the density of states, per eV and atom and averaged over about 0.1 eV, is highest (1.42) at −0.50 eV. Within 1.5 eV of the Fermi level it is lowest (0.21) at +1.05 eV."]}, "run_times": {"this_property": ["Our DFT code, r²SCAN single point with density of states (8 atoms, 441 k-points, 2,704-point k-mesh for the density of states): 20 s on 16 vCPUs (AMD EPYC)."]}}